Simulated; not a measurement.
{"formula": "Rb2SrSn2Te4", "space_group": "C2/m", "property": "effective masses", "method": {"name": "r²SCAN+rVV10 without spin–orbit coupling or phonons, as the bare bands' conductivity masses, averaged over each edge's carriers at 300 K", "program": "The DFT code and BoltzTraP2 26.3.1", "known_error": "In our tests against HSE06 with spin–orbit coupling, r²SCAN's mean masses were 8% off for the electrons of 12 semiconductors and 13% off for the holes of nine, which were mostly too light."}, "notes": ["A carrier's mass is the harmonic mean over directions.", "The distance to the next band is the least at one k-point, among the states within 0.1 eV of the edge.", "Spin–orbit coupling on its heavy atoms can change the masses markedly.", "Coordinates of k are in the reciprocal axes of the conventional cell.", "The remaining notes are on the crystal's structure and ground state.", "Without spin–orbit coupling, a narrow gap in r²SCAN+rVV10 of a compound of Sb, Te, Hg or Tl can be too wide as well as too narrow."], "structure": {"cell": {"a": 18.611, "b": 4.457, "c": 9.329, "beta": 118.39}, "sites": [["Rb", "4i", 0.1145, 0, 0.5457], ["Sr", "2a", 0, 0, 0], ["Sn", "4i", 0.2962, 0, 0.946], ["Te", "4i", 0.197, 0, 0.2618], ["Te", "4i", 0.4568, 0, 0.2148]], "relaxed_in": "r²SCAN+rVV10", "starting_structure": "a calculated one from the Alexandria database"}, "values": {"electron_mass_mₑ": 0.27, "electron_masses_by_direction_mₑ": {"along b": 0.13, "at 11° from the normal to the ab plane": 0.39, "at 11° from a": 2.0}, "electron_density_of_states_mass_mₑ": 0.47, "effective_density_of_conduction_states_at_300_K_per_cm3": 8e+18, "conduction_bottom_at": "Γ", "distance_to_the_next_conduction_band_eV": 0.71, "hole_mass_mₑ": 0.58, "hole_masses_by_direction_mₑ": {"along b": 0.26, "at 9° from a": 0.91, "at 9° from the normal to the ab plane": 4.4}, "hole_density_of_states_mass_mₑ": 2.3, "effective_density_of_valence_states_at_300_K_per_cm3": 8.7e+19, "valence_top_at": "near k = (0.04, 0.07, −0.01)", "distance_to_the_next_valence_band_eV": 0.55}, "ground_state": {"method": "r²SCAN+rVV10", "program": "dft", "energy_above_hull_meV_per_atom": 7, "magnetic_order": "none"}, "run_times": {"this_property": ["r²SCAN+rVV10 single point with band energies, 6 runs (9 atoms, 64 k-points): from 7 s (bands at 58 k-points) to 25 s (bands at 320 k-points) on 16 vCPUs, summing to 90 s.", "r²SCAN+rVV10 single point with band energies (9 atoms, 64 k-points, bands at 1 k-point): 19 s on 4 vCPUs (Intel Xeon).", "BoltzTraP2, band interpolation and Boltzmann transport (9 atoms, 2 bands, 566 irreducible k-points): 23 s on 4 vCPUs (Intel Xeon).", "Together these used 27 vCPU-minutes."]}}